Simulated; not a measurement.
{"formula": "KFeTeO6", "space_group": "P312", "property": "refractive index and optical absorption", "method": {"name": "r²SCAN+U by independent particles, moved to HSE06's gap, without excitons, local fields, phonons or spin–orbit coupling", "program": "dft", "known_error": "We have no test on magnets, and in our tests on 54 other crystals with direct gaps over 1.2 eV, it missed the refractive index measured below the gap by 3% on average."}, "notes": ["In a magnet one shift for all transitions is crude, and those within an ion's own shell, which colour many such crystals, are missing. If p, d or f levels of Te form a band edge, spin–orbit coupling mixes them, which can brighten a weak or forbidden transition, though not one that parity forbids.", "The onsets share the error of HSE06's gap. In our tests on 44 magnetic insulators of 3d metals, HSE06 missed the measured gap, mostly an edge of absorption, by 0.7 eV on average, and was usually too wide.", "Coordinates of k are in the reciprocal axes of the conventional cell.", "The remaining notes are on the crystal's structure and ground state.", "In our tests on oxides, the gap in r²SCAN with a U missed measured ones by 0.5 eV on average, and was about as often too wide as too narrow.", "r²SCAN+U can choose the wrong magnetic order, or give one to a crystal that really has none."], "caution": "The crystal's structure or ground state is in some doubt; see the notes after the results.", "structure": {"cell": {"a": 5.046, "c": 6.013}, "sites": [["K", "1a", 0, 0, 0], ["Fe", "1d", "1/3", "2/3", 0.5], ["Te", "1f", "2/3", "1/3", 0.5], ["O", "6l", 0.009, 0.3871, 0.3227]], "relaxed_in": "r²SCAN+U (U = 2.5 eV on Fe)", "starting_structure": "a calculated one from the Alexandria database"}, "values": {"refractive_index_at_long_wavelengths": 2.17, "electronic_permittivity": 4.71, "refractive_index_at_589_nm": 2.41, "refractive_index_at_589_nm_by_polarisation": {"across c": 2.54, "along c": 2.11}, "birefringence_at_long_wavelengths": 0.288, "birefringence_at_589_nm": 0.436, "abbe_number": 4.4, "onset_of_direct_absorption_at_1_per_μm_eV": 2.77, "onset_above_band_gap_eV": 0.08, "onset_of_direct_absorption_at_10_per_μm_eV": 2.8, "direct_absorption_at_589_nm_per_μm": 0, "efficiency_of_an_ideal_solar_cell_0.5_μm_thick_by_direct_absorption_percent": 7.3}, "ground_state": {"method": "r²SCAN+U", "program": "dft", "energy_above_hull_meV_per_atom": 80, "magnetic_order": "ferromagnetic", "kind_of_order_is_decided_in_this_method": false}, "notes_on_the_results": {"notes": ["Every transition is moved up by 1.00 eV, which makes the least direct gap 2.77 eV, as in HSE06. The band gap in HSE06 is 2.69 eV, and without phonons nothing is absorbed between the two.", "The transition across r²SCAN+U's least direct gap, at a point near k = (0.66, −0.33, 0.21), is weak: its Kane energy 2|p|²/m is 0.48 eV, as a mean over polarisations (0.72 across c and 0.00 along c). The first transition at that point whose mean Kane energy is 1 eV or more lies 2.02 eV higher. But absorption is strong just above that gap, so the transition across the least direct gap doesn't describe the edge.", "The polarisations' onsets lie close together: their spread, from where one reaches 1 per μm to where all do, is 0.02 eV.", "Up to 10 eV, the mean ε₂, smoothed by 0.1 eV, has peaks of 6.1 at 3.4 eV, 4.2 at 5.4 eV and 3.3 at 7.3 eV.", "Sunlight (AM1.5G) offers 4.1 mA/cm² above the band gap of 2.69 eV, of which a film 500 nm thick on a mirror, with no reflection at its front, absorbs 3.3 by direct transitions. With only the radiative loss of a perfect absorber with that gap, a film's efficiency would be 7.3%.", "The remaining notes are on the crystal's structure and ground state.", "The magnetic order is undecided, since the lowest states are too close to rank with confidence."]}, "run_times": {"this_property": ["HSE06 single point with band energies (9 atoms, 4×4×4 k-mesh, bands at 4 k-points, spin-polarised): 44 s on 16 vCPUs (Intel Xeon).", "r²SCAN+U single point with independent-particle optics (9 atoms, 294 k-points, 147-point k-mesh for the optics, 74 bands, k·p interpolation between the k-points, spin-polarised): 85 s on 4 vCPUs (Intel Xeon).", "r²SCAN+U single point with independent-particle optics (9 atoms, 294 k-points, 1 k-point for the optics, 19 empty bands, spin-polarised): 74 s on 4 vCPUs (Intel Xeon).", "Together these used 22 vCPU-minutes."]}}